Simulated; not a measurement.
{"formula": "CaLaMnRuO6", "space_group": "Pc", "property": "a calculation that gave no result", "of": {"calculation": "magnetocrystalline anisotropy", "settings": {"functional": "r2SCAN", "self-consistent": false}}, "method": {"name": "magnetocrystalline anisotropy, for the crystal as relaxed in r²SCAN+U (U = 1.7 eV on Mn)", "program": "dft"}, "notes": ["The remaining notes are on the crystal's structure and ground state.", "r²SCAN+U can choose the wrong magnetic order, or give one to a crystal that really has none."], "caution": "The crystal's structure or ground state is in some doubt; see the notes after the results.", "structure": {"cell": {"a": 5.502, "b": 5.668, "c": 9.562, "beta": 125}, "sites": [["Ca", "2a", 0, 0.1932, 0], ["La", "2a", 0.477, 0.2959, 0.5013], ["Mn", "2a", 0.7345, 0.2491, 0.2492], ["Ru", "2a", 0.2372, 0.2495, 0.7518], ["O", "2a", 0.0889, 0.0342, 0.299], ["O", "2a", 0.3734, 0.4626, 0.1991], ["O", "2a", 0.4757, 0.0501, 0.7056], ["O", "2a", 0.5746, 0.277, 0.9913], ["O", "2a", 0.9092, 0.2181, 0.509], ["O", "2a", 0.994, 0.4416, 0.7982]], "relaxed_in": "r²SCAN+U (U = 1.7 eV on Mn)", "starting_structure": "a calculated one from the Materials Project"}, "ground_state": {"method": "r²SCAN+U", "program": "dft", "energy_above_hull_meV_per_atom": 4, "magnetic_order": "ferrimagnetic"}, "notes_on_the_results": {"notes": ["The anisotropy is not settled, since the spins' response to spin–orbit coupling comes out unstable. An unstable response may be the method's fault, or the calculated collinear order may be no minimum.", "The remaining notes are on the crystal's structure and ground state.", "The crystal has moments on Ru, which has no U, and in our tests on such compounds so narrow a gap in r²SCAN+U was typically a seventh of HSE06's.", "The ground state leaves out spin–orbit coupling, which is strong on Ru, and can change or remove the moments, and with them the order and any gap."]}, "run_times": {"this_calculation": ["r²SCAN single point with force-theorem magnetic anisotropy, stopped by an error, 3 runs (20 atoms, 64 k-points, spin-polarised): 68 s to 2.1 min each on 16 vCPUs (AMD EPYC), summing to 4.6 min."]}}